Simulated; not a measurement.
{"property": "capture of carriers at a defect's level", "host": "monoclinic HfO₂", "formula": "HfO2", "space_group": "P2_1/c", "defect": "S on a site of O next to an interstitial Li", "symbol": "S_O–Li_i", "level": "(+3/+2)", "lies_on": "site 2 of O's 2 kinds (3 Hf at a mean 2.08 Å in the crystal)", "series": ["Capture at the levels of S_O–Li_i in monoclinic HfO₂", "Capture at the (+3/+2) level of S_O in monoclinic HfO₂, alone and with a neighbouring defect", "Capture at the (+3/+2) level of Li_i in monoclinic HfO₂, alone and with a neighbouring defect"], "method": "Every value is calculated by DFT, and not measured, in our plane-wave PAW DFT code. Each is under its method's name: the screened hybrid HSE06; DD-r²SCAN, which is r²SCAN with a share of 1/ε∞ = 0.22 of unscreened exact exchange; the middle-range hybrid HISS; or plain r²SCAN, whose gap is too narrow. The cell has 144 sites, on r²SCAN's lattice, with one mean-value k-point and smooth cutoffs centred on 510 eV (HSE06 and HISS) and 540 eV (DD-r²SCAN and r²SCAN). Each charge's start came from a search of many sites, shapes and spins in r²SCAN and HSE06, on an earlier build. HSE06 relaxed those starts. To find two states that a downhill path joins, one charge's structure is then given the other charge and relaxed. Each method relaxed both states at those spins, and followed each along the line through the minima, with closed shells kept unpolarised. Lower electronic states were searched for at both minima's structures, and not at the other points. The points take a looser SCF tolerance than the default, which moved a test's energy by under 0.2 meV. Where the carrier leaves its orbital on the defect, the difference of the two curves is extended as a straight line. Levels have Kumagai and Oba's correction (Phys. Rev. B 89, 195205), and count from that method's own band edges. The ions beyond the cell are added, as a second vibration that a point charge displaces, to the relaxation energies, Huang–Rhys factors, light, barriers and cross-sections. Cross-sections follow Alkauskas, Yan and Van de Walle (Phys. Rev. B 90, 075202), on each method's anharmonic curves. All take HSE06's electron–phonon coupling with the bands within 26 meV of the edge, uncorrected for the cell's charge, and a point charge's Sommerfeld factor at HSE06's harmonic mean mass. That analysis is by our own code. There is no spin–orbit coupling, dispersion term, vibrational entropy or narrowing of the gap by vibrations.", "lab_check": {"result": "This kind missed most of the marks that were set before it was compared with measurements. Only its levels passed. The figures are HSE06's, mostly for Si, Ge and GaN, and no gate oxide or silicon nitride was checked.", "levels": "Passed in HSE06 and DD-r²SCAN, and missed in the other two. 55 of 57 were found, and missed by 0.13 eV on average (10% of the gap), and by up to 0.67. DD-r²SCAN's missed by 0.13, HISS's by 0.18 and r²SCAN's by 0.28. Differences within a host missed by 0.14 eV, which is 90% of their mean size, though those over 0.2 eV had the right sign in 93% of pairs. The only three in oxides (Ga₂O₃ and ZnO) were all about 0.4 eV too shallow (34 to 71% of their depth). HSE06's gaps of GaN and AlN are 8% too narrow, and the other hybrids' 5 to 16% too wide. Oxides' gaps may be further off.", "relaxation_energies": "Missed. 20 were too large by 0.17 eV on average (53% of the measured mean), as an offset and not a factor, and the other hybrids' were larger still. In GaN about 0.07 eV of that comes from how the measured ones are defined. Changes within a host were good to 28%, and those over 0.1 eV had the right sign in 96% of pairs. Ten phonon energies were 37% too low, largely as they leave out the ions beyond the cell.", "light": "Missed. All 16 energies were too low, by 0.45 eV on average (17%; DD-r²SCAN's missed by 12% and HISS's by 11%) and by up to 1.3 in ZnO, though changes over 0.2 eV within a host all had the right sign. Ten widths in GaN were within 11% on average, but their order was unreliable.", "cross_sections": "Missed badly. 30 of 44 got a value. The 16 that release under three times their relaxation energy were off by a median factor of 10, and by up to 10⁵. The other 14 were off by a median factor of about 6,000, and by up to 10¹⁰ or more, nearly all too low, as were all 7 at attractive centres.", "barriers": "Missed. The cross-sections' own had a value for only 11, which missed by 0.02 eV on average, or as much as their size. Of the 16 classical barriers on the curves, 8 were under 0.1 eV, and the rest were 0.12 to 2.3 eV. So a high barrier or a small cross-section here doesn't show that the real capture is slow."}, "known_error": "A random sample, of 69 levels of 25 defects, was repeated in HSE06 in a cell about twice as large, at one k-point. In gaps over 2 eV the levels moved by 0.3% of the gap on average, the relaxation energies by 1.5% of their mean and the barriers by 5% of theirs. In narrower gaps those were 1.3%, 7% and 27%, the last mostly in a few cases. Cross-sections typically moved under twofold, but at worst by over 10⁵ (in Ge). By the later, fuller set of those repeats, about one in nine distances between the minima, and one in seven Huang–Rhys factors, moved by 10% or more. Searching 26 crossings in all coordinates changed their barriers by about 20% of their mean, and lowered 5 by over 0.1 eV. In a small cell, VASP's HSE06 repeated 172 sums of the two relaxation energies to 0.3% of their mean in the wider gaps, and to 0.5% in the narrower. In one more it ended in another electronic state, and was 55% higher. A barrier that rests on an extended curve is rough. Searching 61 defects again, with three times the random moves, found a lower state at 7 of their 183 stable charges (4%).", "definitions": "Q is the mass-weighted distance along the straight line from the higher charge's minimum (x = 0) to the lower's (x = 1). A charge's relaxation energy is its energy at the other's structure above its own minimum. Its phonon energy is from the cell's curvature along Q about that minimum, and its Huang–Rhys factor counts the phonons in its relaxation. A barrier on the curves is the least classical energy at which the two states meet, with the carrier at its band's edge. Tunnelling or a crossing off the line can make a real activation energy far lower, and a repulsive centre's field adds to it. Marcus's is (released − λ)²/4λ, for the mean relaxation energy λ, where the two are within twofold. A capture is inverted if it releases more than the final charge's relaxation energy. Light's energies are vertical ones, between the level and that band's edge. They're given where they lie in the gap and both charges keep the carrier on the defect, and don't show that it glows. A width is at half height, for a Gaussian. It takes one vibration along the line for all those in the cell, and so is narrower than they would give wherever soft and stiff ones both take part. A cross-section is for direct capture by many phonons alone, into one final structure, and is the coefficient over √(3kT/m), with the density-of-states mass. It leaves out capture through excited or hydrogen-like states, other vibrations, Auger capture and light, so a real one can be far larger. The carrier is taken to be in its band, though many oxides trap holes by themselves. A host's atom between the sites, with an empty site beside it, has sometimes just swung aside by about 1 Å, with its bonds whole. A small v is a vacancy.", "notes_with_values_in_HSE06_unless_they_name_another_method": ["In this host HSE06 traps a hole with no defect, about 0.11 eV from its band's edge. So a defect binds one only by as much as its level is deeper than that.", "Some of these results are doubtful; see the notes after them."], "band_gap_eV": {"HSE06": 5.72, "DD-r²SCAN": 6.58, "HISS": 6.58, "r²SCAN": 4.59}, "level_above_valence_band_eV": {"HSE06": 2.39, "DD-r²SCAN": 2.75, "HISS": 3.01, "r²SCAN": 1.46}, "distance_between_the_minima_u½Å": {"HSE06": 4.23, "DD-r²SCAN": 4.24, "HISS": 4.2, "r²SCAN": 4.53}, "longest_move_of_an_atom_Å": {"HSE06": 0.4, "DD-r²SCAN": 0.41, "HISS": 0.41, "r²SCAN": 0.43}, "part_of_each_relaxation_energy_from_ions_beyond_the_cell_eV": 0.28, "states": [{"charge": 3, "net_spin_μB": 0, "structure_in_HSE06": "One S lies between the sites, with 1 O at 1.69 Å and 3 Hf at 2.50 to 2.62 Å. One Li lies between the sites, with 5 O at 1.79 to 2.30 Å and 3 Hf at 2.43 to 2.78 Å. A 3-fold site of O is empty, 1.34 Å from the S and 3.95 Å from the Li. Those two atoms are 4.01 Å apart.", "relaxation_energy_eV": {"HSE06": 2.39, "DD-r²SCAN": 2.49, "HISS": 2.75, "r²SCAN": 1.98}, "phonon_energy_meV": {"HSE06": 50, "DD-r²SCAN": 51, "HISS": 54, "r²SCAN": 46}, "Huang_Rhys_factor": {"HSE06": 46.0, "DD-r²SCAN": 47.0, "HISS": 49.0, "r²SCAN": 40.0}}, {"charge": 2, "net_spin_μB": 1, "structure_in_HSE06": "One S lies between the sites, with 8 O at 2.36 to 3.01 Å and 4 Hf at 2.44 to 2.88 Å. One Li lies between the sites, with 5 O at 1.79 to 2.29 Å and 3 Hf at 2.42 to 2.77 Å. A 3-fold site of O is empty, 1.01 Å from the S and 3.99 Å from the Li. Those two atoms are 3.88 Å apart. Only an atom's twelve nearest neighbours are counted, and others may be as near as the last.", "relaxation_energy_eV": {"HSE06": 2.25, "DD-r²SCAN": 2.36, "HISS": 2.4, "r²SCAN": 2.24}, "phonon_energy_meV": {"HSE06": 27, "DD-r²SCAN": 27, "HISS": 27, "r²SCAN": 24}, "Huang_Rhys_factor": {"HSE06": 78.0, "DD-r²SCAN": 81.0, "HISS": 81.0, "r²SCAN": 85.0}}], "electron_capture": {"reaction": "S_O–Li_i(+3) + e⁻ → S_O–Li_i(+2)", "centre": "attractive", "energy_released_eV": {"HSE06": 3.33, "DD-r²SCAN": 3.83, "HISS": 3.57, "r²SCAN": 3.13}, "barrier_rests_on_an_extended_curve_in": "HSE06, DD-r²SCAN, HISS and r²SCAN", "barrier_on_the_curves_eV": {"HSE06": "0.2 to 0.4, by where the extension begins", "DD-r²SCAN": "0.4 to 0.8, by where the extension begins", "HISS": "0.2 to 0.5, by where the extension begins", "r²SCAN": "0.1 to 0.3, by where the extension begins"}, "Marcus's_barrier_eV": {"HSE06": 0.11, "DD-r²SCAN": 0.2, "HISS": 0.1, "r²SCAN": 0.12}, "emitted_light_eV": {"HSE06": 1.08, "DD-r²SCAN": 1.47, "HISS": 1.17, "r²SCAN": 0.89}, "its_width_at_0_K_eV": {"DD-r²SCAN": 0.59, "r²SCAN": 0.57}, "absorbed_light_that_frees_the_carrier_eV": {"DD-r²SCAN": 6.32, "HISS": 6.32}, "no_cross_section": "The curves give none."}, "hole_capture": {"reaction": "S_O–Li_i(+2) + h⁺ → S_O–Li_i(+3)", "centre": "repulsive", "energy_released_eV": {"HSE06": 2.39, "DD-r²SCAN": 2.75, "HISS": 3.01, "r²SCAN": 1.46}, "barrier_on_the_curves_eV": {"HSE06": 0.0, "DD-r²SCAN": 0.01, "HISS": 0.01, "r²SCAN": 0.07}, "Marcus's_barrier_eV": {"HSE06": 0.0, "DD-r²SCAN": 0.01, "HISS": 0.02, "r²SCAN": 0.05}, "emitted_light_eV": {"DD-r²SCAN": 0.26, "HISS": 0.26}, "absorbed_light_that_frees_the_carrier_eV": {"HSE06": 4.64, "DD-r²SCAN": 5.11, "HISS": 5.41, "r²SCAN": 3.69}, "doubts_on_the_cross_section": "The coupling along the line is very weak, as it is where symmetry forbids it, so other vibrations, or a band just past the edge, may carry the capture. The coupling was taken at a minimum beyond the stretch over which the curves follow one orbital, so it may be another orbital's. A point charge overstates the repulsion of so heavy or weakly screened a carrier.", "direct_multiphonon_cross_section_at_300_K_cm²": {"HSE06": 3.5e-21, "DD-r²SCAN": 2.6e-21, "HISS": 2.5e-21, "r²SCAN": 3.2e-22}, "its_range_among_the_hybrids_in_decades": 0.1, "in_HSE06": {"coupling_eV_per_u½Å": 0.0029, "coupling_taken_at": "S_O–Li_i(+3)", "Sommerfeld_factor_at_300_K": 6.9e-06, "coefficient_at_300_K_cm³_per_s": 2.3e-14, "cross_section_cm²": {"150 K": 1.1e-22, "450 K": 1.6e-20}, "its_activation_energy_near_300_K_eV": 0.11}}, "agreement_between_methods": {"the_level_lies": {"in the gap's lower half": "HSE06, DD-r²SCAN, HISS and r²SCAN"}, "the_electron's_capture_is": {"inverted": "HSE06, DD-r²SCAN, HISS and r²SCAN"}, "the_hole's_capture_is": {"not inverted": "HSE06 and r²SCAN", "inverted": "DD-r²SCAN and HISS"}, "range_of_λ_among_the_hybrids_as_percent_of_its_mean": 10}, "atoms_in_HSE06": {"orbital_that_takes_the_carrier": "By Löwdin's projections at x = 0.5 and one k-point, which can make like atoms differ, it has 45% on S1 (mostly p) and 26% on O1 (mostly p), and 1% on the half of the atoms that is furthest from the defect.", "bonds_and_near_distances_that_change_most_Å_from_+3_to_+2": ["S1–O1 1.687 → 2.356", "Hf1–S1 3.316 → 2.877", "Hf7–S1 3.316 → 3.502", "Hf6–S1 2.617 → 2.797", "Hf8–S1 3.400 → 3.245", "Hf6–O1 2.244 → 2.096"], "columns": "atom | place at x = 0, in Å from the defect's middle | move to x = 1, in Å | moments at x = 0 and 1, in μB | Bader charges likewise", "nearest_atoms": ["S1 | -0.44 0.99 1.03 | -0.06 -0.04 -0.39 | 0.00 0.48 | -0.09 -0.76", "Li1 | 0.69 -2.40 -0.79 | -0.01 -0.04 -0.03 | 0.00 0.00 | 0.87 0.87", "O1 | -0.55 2.16 2.24 | -0.21 0.26 0.23 | 0.00 0.26 | -1.25 -1.23", "O2 | -0.27 -3.79 -0.21 | -0.01 -0.02 0.00 | 0.00 0.00 | -1.40 -1.41", "O3 | 0.39 -1.36 0.66 | 0.05 -0.07 -0.01 | 0.00 0.03 | -1.39 -1.40", "O4 | 2.48 -3.26 -1.15 | 0.00 -0.01 0.00 | 0.00 0.00 | -1.44 -1.44", "O5 | 0.22 -2.83 -2.75 | 0.00 -0.04 -0.01 | 0.00 0.00 | -1.40 -1.40", "Hf1 | -1.03 0.68 -2.22 | 0.02 0.01 0.04 | 0.00 0.04 | 2.75 2.74", "O6 | 0.74 -0.29 -1.72 | 0.03 -0.06 -0.05 | 0.00 0.02 | -1.39 -1.39", "Hf2 | -1.58 3.15 0.47 | -0.01 -0.01 0.06 | 0.00 0.03 | 2.68 2.69", "Hf3 | 1.76 0.28 0.05 | -0.01 -0.03 -0.01 | 0.00 0.02 | 2.69 2.68", "O7 | -2.38 1.91 -1.13 | -0.07 0.01 -0.01 | 0.00 0.01 | -1.42 -1.41", "Hf4 | 2.04 -1.78 -2.71 | 0.00 -0.01 -0.01 | 0.00 0.00 | 2.74 2.73", "Hf5 | -1.53 -2.29 0.55 | 0.02 0.00 0.00 | 0.00 0.00 | 2.76 2.76", "Hf6 | -1.94 0.65 3.14 | 0.08 0.09 -0.07 | 0.00 0.00 | 2.75 2.77", "Hf7 | 1.16 3.41 2.64 | -0.10 -0.04 0.00 | 0.00 0.01 | 2.77 2.78", "Hf8 | -3.63 0.33 0.07 | 0.00 0.01 -0.02 | 0.00 0.00 | 2.78 2.78"]}, "curves_in_HSE06": {"columns": "x | Q in u½Å | the cell's energy in eV above its own minimum, of S_O–Li_i(+3) | of S_O–Li_i(+2). Brackets mark a point that the curve leaves out, as one charge's electrons are changing their state there or before it, and a dash one that wasn't obtained.", "points": ["-0.53 | -2.26 | 2.662 | –", "-0.42 | -1.78 | 1.449 | –", "-0.30 | -1.27 | 0.633 | (3.352)", "-0.20 | -0.84 | 0.249 | (2.811)", "0.00 | 0.00 | 0.000 | (1.971)", "0.25 | 1.06 | 0.252 | 1.091", "0.50 | 2.12 | 0.803 | 0.455", "0.75 | 3.17 | 1.456 | 0.104", "1.00 | 4.23 | 2.106 | 0.000", "1.28 | 5.43 | 2.784 | 0.108", "1.68 | 7.12 | (3.633) | 0.561", "2.10 | 8.89 | – | 1.497", "2.40 | 10.17 | – | 2.687"]}, "host_crystal": {"primitive_cell_Å": ["5.1136 0.0000 -0.0068", "0.0000 5.1816 0.0000", "-0.8647 0.0000 5.2237"], "supercell_matrix": [[-1, 2, -1], [1, 2, 1], [2, -1, -1]], "nearest_image_Å": 12.4, "means_over_directions_in_r²SCAN": {"optical_permittivity": 4.55, "static_permittivity": 17.6, "mean_longitudinal_optical_phonon_meV": 83}, "masses_of_one_band_and_valley_in_HSE06": {"electron": {"density_of_states": 1.6, "harmonic_mean": 1.3}, "hole": {"density_of_states": 3.1, "harmonic_mean": 2.7}}}, "notes_on_the_results": {"notes_with_values_in_HSE06_unless_they_name_another_method": ["In S_O–Li_i(+3), S has left its site.", "At the other charge's structure S_O–Li_i(+3) has a lower electronic state than the one whose values are given: by 0.09 eV in DD-r²SCAN (net spin 0 μB) and 0.08 eV in HISS (net spin 0 μB).", "In S_O–Li_i(+2), S has left its site.", "S_O–Li_i(+2) is never the lowest charge (a negative U), by at least 0.51 eV: +3 and +1 are equal at 1.87 eV from the valence band's edge.", "In the search for starts this pair at +3 and +2 lay above its separated parts at every Fermi level, so there it isn't bound, and would last only while they can't move.", "In HSE06, DD-r²SCAN and HISS the range of the electron's barrier includes an extension from a point at which two orbitals seem to mix, which tends to be too high.", "In HSE06 and HISS the curves leave out one or more points at or between the minima, from where the energy or slope breaks from their trend, so barriers beyond that are less sure."]}, "run_times": ["HSE06 relaxation and search for lower electronic states in our DFT code, 3 runs (145 atoms): 32 to 45 s each on one H100.", "HSE06 in our DFT code: both charges' relaxations, the points of both curves, and the searches for lower electronic states (145 atoms): 299 s on one H100.", "HSE06 relaxation of the perfect supercell, and band edges in the primitive cell, in our DFT code (144 atoms): 19 s on one H200.", "HSE06 electron–phonon couplings with the band edges in our DFT code (145 atoms): 181 s on one H100.", "DD-r²SCAN in our DFT code: both charges' relaxations, the points of both curves, and the searches for lower electronic states (145 atoms): 380 s on one H100.", "DD-r²SCAN relaxation of the perfect supercell, and band edges in the primitive cell, in our DFT code (144 atoms): 17 s on one H200.", "HISS in our DFT code: both charges' relaxations, the points of both curves, and the searches for lower electronic states (145 atoms): 399 s on one H100.", "HISS relaxation of the perfect supercell, and band edges in the primitive cell, in our DFT code (144 atoms): 49 s on one H200.", "r²SCAN in our DFT code: both charges' relaxations, the points of both curves, and the searches for lower electronic states (145 atoms): 1,529 s on 32 vCPUs (Intel Xeon 6975P-C).", "r²SCAN relaxation of the perfect supercell, and band edges in the primitive cell, in our DFT code (144 atoms): 20 s on 32 vCPUs (AMD EPYC)."]}